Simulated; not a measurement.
{"formula": "Ti3NbAu2C2", "space_group": "P3m1", "property": "electric field gradients and quadrupole couplings", "method": {"name": "r²SCAN", "program": "dft", "known_error": "These runs use's own PAW data, which differ from the ground state's."}, "notes": ["The gradients are for atoms at rest. Vzz is the tensor's principal value of largest size. A coupling is the size of eQVzz/h, for the isotope's tabulated quadrupole moment Q (Stone, IAEA, INDC(NDS)-0833, 2021). A site's number counts its element's sites in the structure's order.", "Spin–orbit coupling is left out, which can move the gradients at and beside Au. In our tests it moved some heavy elements' by next to nothing, and Bi's in Bi₂Se₃ by over half."], "structure": {"cell": {"a": 3.085, "c": 13.699}, "sites": [["Ti", "1a", 0, 0, 0], ["Ti", "1a", 0, 0, 0.3249], ["Ti", "1b", "1/3", "2/3", 0.4939], ["Nb", "1b", "1/3", "2/3", 0.8257], ["Au", "1a", 0, 0, 0.6554], ["Au", "1b", "1/3", "2/3", 0.1622], ["C", "1c", "2/3", "1/3", 0.4094], ["C", "1c", "2/3", "1/3", 0.9172]], "relaxed_in": "r²SCAN", "starting_structure": "a calculated one, made by putting other elements into a structure from the Materials Project or the Crystallography Open Database and relaxing it with the learned potential PET-OMat"}, "values": {"sites": {"Ti1": {"Vzz_1e21_V_per_m2": 1.98, "asymmetry": 0.0, "isotope": "49Ti", "quadrupole_coupling_size_MHz": 11.8, "highest_NQR_line_MHz": 2.54}, "Ti2": {"Vzz_1e21_V_per_m2": 1.81, "asymmetry": 0.0, "isotope": "49Ti", "quadrupole_coupling_size_MHz": 10.8, "highest_NQR_line_MHz": 2.32}, "Ti3": {"Vzz_1e21_V_per_m2": 1.6, "asymmetry": 0.0, "isotope": "49Ti", "quadrupole_coupling_size_MHz": 9.55, "highest_NQR_line_MHz": 2.05}, "Nb": {"Vzz_1e21_V_per_m2": 5.52, "asymmetry": 0.0, "isotope": "93Nb", "quadrupole_coupling_size_MHz": 42.7, "highest_NQR_line_MHz": 7.12}, "Au1": {"Vzz_1e21_V_per_m2": -36.3, "asymmetry": 0.0, "Vzz_axis": "along c", "isotope": "197Au", "quadrupole_coupling_size_MHz": 479, "highest_NQR_line_MHz": 240}, "Au2": {"Vzz_1e21_V_per_m2": -34.6, "asymmetry": 0.0, "Vzz_axis": "along c", "isotope": "197Au", "quadrupole_coupling_size_MHz": 458, "highest_NQR_line_MHz": 229}, "C1": {"Vzz_1e21_V_per_m2": 0.04, "asymmetry": 0.0}, "C2": {"Vzz_1e21_V_per_m2": 0.0}}}, "ground_state": {"method": "r²SCAN", "program": "dft", "energy_above_hull_meV_per_atom": 39, "magnetic_order": "none"}, "notes_on_the_results": {"notes": ["By Löwdin's projections in the DFT code, Au1's d orbitals hold 9.59 electrons, and dxy + dx²−y² − (dxz + dyz)/2 − dz² is +0.07, with z along the axis of Vzz; Au2's d orbitals hold 9.61 electrons, and dxy + dx²−y² − (dxz + dyz)/2 − dz² is +0.07, with z along the axis of Vzz. These counts move charge from anions to cations, so they compare only between sites with like neighbours, and to about 0.03 electron. A positive imbalance makes Vzz more positive, but uneven p orbitals, which aren't counted, often outweigh it.", "At C2, Vzz is under 0.005 in size, and is counted as zero.", "The gradient at Au1 and Au2 is less sure than the known error says. Those of linear gold(I) were 11 to 38% too small, and those of square-planar gold(III) up to 1.9 mm/s off, most of all where the measured one is near zero.", "At Ti1, Ti2, Ti3, Nb and C1, a coarser mesh of k-points may change the gradient by up to a quarter, or by 0.04 × 10²¹ V/m² where it is small."]}, "run_times": {"this_property": ["r²SCAN single point with electric field gradients (8 atoms, 4,056 k-points): 3.2 min on 4 vCPUs (Intel Xeon).", "r²SCAN single point with electric field gradients on a coarser k-mesh as a check (8 atoms, 1,764 k-points): 66 s on 4 vCPUs (Intel Xeon).", "r²SCAN single point (8 atoms, 972 k-points): 42 s on 4 vCPUs (Intel Xeon).", "Together these used 20 vCPU-minutes."]}}